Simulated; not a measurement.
{"formula": "KIO4", "space_group": "I4_1/a", "property": "the electronic and static permittivities, Born charges and optical vibrations at Γ", "method": {"name": "the dielectric response, starting from the crystal as relaxed in PBE", "program": "our DFT code", "run_in": "PBE", "as_run": ["Our DFT code calculated the response to a field and the vibrations at Γ by perturbation theory in PBE, for the relaxed crystal."], "by_quantity": ["birefringence: PBE, of the electrons alone, at long wavelengths; in size", "refractive index: PBE, of the electrons alone, at long wavelengths"], "in_general": "Perturbation theory gives the electronic permittivity and, except in most magnets, the Born charges. Where it can't take the ground state's functional, another stands in. Harmonic vibrations give the ions' part. Against measurements, r²SCAN's electronic permittivity was typically 5% off (HSE06's 2%), at worst 31% high or 66% low, and the top frequency 3%. Across 120 crystals, r²SCAN's static permittivity was typically 4% off below 20, and 21% above. Our DFT code gives the electrons' response and force constants. A repeat uses VASP. Our own scripts take slopes where runs give only forces or Berry phases, impose symmetry and sum rules, find the modes, and apply Gonze and Lee's formulas."}, "notes": ["Our DFT code calculated the response to a field and the vibrations at Γ by perturbation theory in PBE, for the relaxed crystal."], "structure": {"origin_choice": 2, "cell": {"a": 5.871, "c": 13.01}, "sites": [["K", "4a", 0, 0.25, 0.125], ["I", "4b", 0, 0.25, 0.625], ["O", "16f", 0.127, 0.0301, 0.7023]], "relaxed_in": "PBE", "starting_structure": "a calculated one from the Materials Project"}, "values": {"electronic_permittivity": 2.65, "static_permittivity": 6.5, "refractive_index": 1.627, "birefringence": 0.034, "lowest_optical_vibration_at_Γ_in_cm⁻¹": 61, "highest_vibration_at_Γ_without_the_longitudinal_shift_in_cm⁻¹": 812, "highest_vibration_at_Γ_with_the_longitudinal_shift_in_cm⁻¹": 834}, "notes_on_the_results": {"notes": ["Electronic permittivity ε∞, with the ions held: 2.61 in the plane of a and b and 2.72 along c, with a mean of 2.65. Well below the gap and above the vibrations, the mean gives a refractive index of 1.627, and the birefringence is 0.034, with the higher index for a field along c.", "Born charges in e, as means over directions: K +1.34, I +3.19 (principal values +3.00, +3.00 and +3.57), O −1.13 (principal values −1.66, −0.90 and −0.83).", "Static permittivity, with the ions free and the cell held: 6.69 in the plane of a and b and 5.98 along c, with a mean of 6.46. Of the 3.81 that the ions add to the mean, 1.42 comes from the vibration at 86 cm⁻¹ (kinetic energy 72% O and 26% K), 0.85 from that at 110 cm⁻¹ (56% K and 35% O) and 0.67 from that at 99 cm⁻¹ (83% K and 12% I). The polar vibrations' mean frequency, weighted by what each adds and taken over inverse squares, is 106 cm⁻¹.", "Optical vibrations at Γ, without the longitudinal shift, run from 61 to 812 cm⁻¹, and number 33. The lowest one's kinetic energy is 67% I and 24% O, and the highest one's 84% O and 16% I. With the field that a long polar wave brings, the highest frequency in any direction is 834 cm⁻¹."]}, "run_times": {"this_calculation": ["Our DFT code, PBE DFPT Γ-point phonons, permittivity and Born charges with their ground state (12 atoms, 75 k-points, 144-point k-mesh for the field's response in a reduced basis): 67 s on 16 vCPUs (AMD EPYC)."]}}